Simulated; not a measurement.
{"formula": "AlH2P3O10·2H2O", "space_group": "P2/c", "property": "orbital make-up of the electronic states", "method": {"name": "r²SCAN+rVV10, with Löwdin's projections of the states", "program": "our DFT code", "known_error": "In our tests on 61 crystals, our DFT code and VASP agreed within 0.05 eV on a centre and 1 point on a share nine times in ten, but another choice of orbitals often changes a share by 10 to 60% of itself, and typically moves a centre by 0.1 eV, or by 0.3 for an early metal's d and 0.7 for a metal's p."}, "notes": ["Our DFT code projects the states on free atoms' orbitals, made orthogonal by Löwdin's method, and our own script averages over energy, so counts and shares are approximate.", "A shell's centre is the mean energy of the middle 80% of its filled states, over all its element's atoms, and its marks are the means around their 10% and 90% points. Its count includes its share of the bonds, so a formally empty shell has one too.", "What a shell has below the lowest energy that is counted, as in the 2s bands of N, O and F, is left out, so its count can be short.", "Energies are from the valence-band top, and states are counted down to −12 eV. A shell may have gaps between its marks, so its centre is a mean and needn't be a level. Weight in a distant band can pull a mark far out, and the centre too.", "The shares of the highest filled and the lowest empty state are means over any states that are degenerate with them. Those within 0.3 eV can differ, since a flatter band nearby can outweigh that state.", "The remaining notes are on the crystal's structure and ground state.", "A real form can lie above another if it is made at high pressure or temperature. DFT can also misrank two forms, as r²SCAN puts rutile above anatase, and hcp Co above bcc.", "The gap in r²SCAN+rVV10 is typically 20 to 30% too narrow, by our tests."], "caution": "Some of these results are doubtful; see the notes after them.", "structure": {"cell": {"a": 7.781, "b": 4.854, "c": 11.622, "beta": 96.88}, "sites": [["Al", "2a", 0, 0, 0], ["H", "4g", 0.2995, 0.0876, 0.3762], ["H", "4g", 0.4946, 0.3707, 0.1339], ["H", "4g", 0.4755, 0.0565, 0.8627], ["P", "2e", 0, 0.759, 0.25], ["P", "4g", 0.2244, 0.4949, 0.0968], ["O", "4g", 0.0711, 0.0807, 0.8548], ["O", "4g", 0.1487, 0.4381, 0.718], ["O", "4g", 0.1429, 0.3091, 0.5062], ["O", "4g", 0.1917, 0.1953, 0.0723], ["O", "4g", 0.4206, 0.4493, 0.623], ["O", "4g", 0.4107, 0.1131, 0.3481]], "relaxed_in": "r²SCAN+rVV10", "starting_structure": "a measured one from the Crystallography Open Database"}, "values": {"filled_shells": {"Al 3p": {"electrons_per_atom": 0.8, "centre_eV": -5.32, "lower_mark_eV": -7.5, "upper_mark_eV": -2.4}, "H 1s": {"electrons_per_atom": 0.4, "centre_eV": -6.5, "lower_mark_eV": -7.9, "upper_mark_eV": -3.7}, "P 3p": {"electrons_per_atom": 1.1, "centre_eV": -5.58, "lower_mark_eV": -9.2, "upper_mark_eV": -2.1}, "O 2p": {"electrons_per_atom": 5.0, "centre_eV": -3.01, "lower_mark_eV": -7.2, "upper_mark_eV": -0.5}}, "shares_within_0.3_eV_of_the_valence_band_top_percent": {"O 2p": 97, "P 3p": 1, "the rest": 2}, "shares_within_0.3_eV_of_the_conduction_band_bottom_percent": {"H 1s": 31, "O 2p": 4, "Al 3p": 2, "P 3p": 1, "the rest": 62}, "shares_of_the_highest_filled_state_percent": {"O 2p": 98, "the rest": 1}, "shares_of_the_lowest_empty_state_percent": {"H 1s": 32, "O 2p": 3, "the rest": 64}}, "ground_state": {"method": "r²SCAN+rVV10", "program": "our DFT code", "energy_above_hull_meV_per_atom": 9, "magnetic_order": "none"}, "notes_on_the_results": {"notes": ["The rest of the states lies in shells that aren't named, such as most elements' outer s, or in no orbital, as between the atoms. At the conduction-band bottom it is so large that the named shells are a poor description.", "The remaining notes are on the crystal's structure and ground state.", "The crystal lies 9 meV per atom above another structure of this formula, one built by analogy with a form of ScH₆P₃O₁₂, in space group R3c."]}, "run_times": {"this_property": ["Our DFT code, r²SCAN+rVV10 single point with density of states (44 atoms, 60 k-points, 420-point k-mesh for the density of states): 70 s on 16 vCPUs (AMD EPYC)."]}}